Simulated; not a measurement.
{"material": "amorphous Si₃₉Bi₃₃Pb₂₈ oxide", "nominal_atomic_percent": {"Bi": 12.92, "O": 60.86, "Pb": 10.96, "Si": 15.26}, "how_its_cells_were_made": "The learned potential PET-MAD-S 1.6 cooled 6 melts of about 98 atoms (starting temperature 3800 to 4300 K) at 83 to 95 K/ps, with its pressure corrected to DFT's, to 45% of their starting temperature, and then to 300 K in a few ps. VASP, in r²SCAN+rVV10 without spin, then relaxed each glass's atoms and volume at 0 K. Springs kept the hot anions from pairing. So fast a quench leaves more disorder than a real glass has, and the composition may really crystallise or unmix.", "cell": "Number 2 of 6. One cell's values scatter about the glass's.", "atoms_in_the_cell": {"Bi": 14, "O": 62, "Pb": 11, "Si": 15}, "structure": {"method": "A learned potential's quench, last relaxed in r²SCAN+rVV10 by our DFT code.", "cubic_cell_side_angstrom": 11.946, "positions_angstrom": {"Bi": [[10.7, 7.46, 8.92], [10.79, 3.97, 10.13], [8.56, 4.84, 7.18], [2.08, 1.49, 11.19], [0.61, 3.23, 1.95], [7.04, 8.75, 7.75], [9.03, 1.1, 7.33], [4.55, 6.14, 8.17], [4.45, 10.98, 1.26], [10.53, 5.42, 4.02], [7.39, 5.08, 0.74], [9.77, 8.81, 1.67], [6.65, 6.51, 4.44], [5.98, 0.05, 6.06]], "O": [[11.68, 7.28, 4.03], [6.85, 6.93, 8.83], [8.55, 9.51, 0.11], [7.97, 3.04, 1.09], [10.48, 3.41, 2.16], [1.56, 10.74, 1.73], [0.85, 9.5, 4.75], [4.82, 6.17, 10.29], [9.0, 6.41, 5.12], [3.31, 10.0, 6.13], [10.31, 5.43, 8.6], [8.38, 3.41, 3.67], [1.3, 0.96, 9.07], [10.22, 4.05, 6.01], [4.43, 7.05, 4.4], [2.52, 6.04, 8.86], [9.17, 8.29, 7.62], [3.85, 11.01, 11.15], [2.63, 1.18, 1.58], [2.47, 11.84, 3.95], [6.9, 7.48, 11.52], [6.72, 9.76, 10.12], [8.72, 2.93, 8.17], [5.27, 4.62, 0.49], [3.44, 5.0, 5.88], [2.48, 5.45, 3.42], [9.61, 6.16, 2.12], [4.41, 8.31, 8.05], [6.05, 9.7, 0.76], [7.26, 8.4, 3.65], [7.15, 0.19, 7.8], [6.53, 7.25, 6.31], [1.05, 9.41, 11.34], [5.7, 0.69, 1.16], [10.66, 1.48, 5.52], [2.41, 9.9, 8.66], [5.47, 10.49, 3.64], [0.63, 11.89, 11.44], [11.64, 7.88, 6.58], [10.98, 7.55, 0.44], [7.78, 1.51, 5.57], [6.99, 4.09, 5.74], [1.96, 3.4, 9.06], [2.95, 4.52, 11.1], [5.93, 2.31, 3.99], [9.05, 7.39, 10.2], [2.55, 1.92, 6.87], [7.31, 10.44, 5.42], [3.49, 6.69, 0.57], [0.56, 3.37, 4.89], [8.07, 10.72, 2.83], [0.49, 2.72, 11.84], [10.02, 5.04, 11.76], [0.49, 5.26, 10.29], [7.58, 5.11, 10.61], [4.85, 10.88, 7.94], [11.01, 10.43, 1.07], [9.15, 1.17, 2.46], [2.07, 7.24, 5.38], [0.2, 5.42, 1.46], [0.29, 0.97, 2.73], [0.03, 2.66, 7.45]], "Pb": [[3.51, 9.24, 3.99], [1.45, 11.32, 5.86], [2.83, 3.05, 4.95], [1.76, 7.03, 1.94], [5.72, 11.79, 9.82], [10.43, 11.89, 3.76], [9.68, 8.56, 5.47], [7.93, 11.94, 0.91], [0.45, 10.76, 9.33], [4.83, 2.56, 2.04], [3.22, 8.77, 10.69]], "Si": [[3.71, 9.74, 7.68], [3.12, 6.12, 4.76], [11.37, 2.89, 5.92], [7.04, 9.12, 11.58], [1.72, 0.22, 2.56], [10.72, 6.02, 0.89], [1.98, 4.87, 9.81], [7.61, 6.69, 10.23], [4.17, 5.53, 11.61], [0.55, 10.54, 0.45], [1.5, 2.22, 8.03], [0.61, 7.97, 5.25], [7.24, 2.85, 4.74], [9.02, 2.76, 2.31], [7.0, 10.0, 3.82]]}}, "density": {"method": "The volume that VASP's r²SCAN+rVV10 gave after the learned potential's quench.", "known_error": "It was 4% from the measured density (root mean square) in 45 oxide glasses and dense films.", "g_per_cm3": 6.45}, "thermal_conductivity": {"method": "Calculated by the harmonic theory of Allen and Feldman, in r²SCAN+rVV10 without spin, by our plane-wave PAW DFT code. That relaxed the cell's atoms again at its volume, to 0.003 eV/Å, and found its force constants by perturbation theory, at 500 eV and Γ. They were interpolated to 4×4×4 wavevectors, with the long-ranged forces of the Born charges. A mode's diffusivity sums its couplings to the others by the heat flux, and we gave that sum's delta function a Gaussian's standard deviation of 0.96 meV, which is four spacings of the lower half of the modes. The modes have Bose–Einstein statistics, and the structure is frozen at every temperature. Anharmonicity, the long free paths of sound waves, any electrons' heat and a film's interfaces are left out.", "known_error": "It usually reads low, and it failed its check on films. For about 55 bulk oxide glasses at room temperature, it gave a median 0.8 of the measured value, and 0.65 to 1.1 for eight in ten. About a quarter of those were measured as diffusivities, which we multiplied by our own heat capacities. For 19 oxide and nitride films the median was 0.8 too, but that range was 0.5 to 1.6, and it predicted the changes between one laboratory's films no better than assuming none. In–Zn and In–Ga–Zn oxides read 0.45 to 0.75, and no oxide of Hf or Zr could be checked. Other temperatures are nearly unchecked, and the cold values can be much lower still, as Si₃N₄'s was at 100 K.", "cautions": ["Some of these results are doubtful; see the notes after them."], "at_300_k_w_per_m_k": 0.368, "along_x_y_and_z_at_300_k_w_per_m_k": [0.379, 0.347, 0.378], "by_temperature_w_per_m_k": {"100 K": 0.227, "150 K": 0.281, "200 K": 0.319, "250 K": 0.347, "300 K": 0.368, "400 K": 0.397, "500 K": 0.415, "600 K": 0.427}, "notes_on_the_results": {"cautions": ["In this cell, some interpolated modes away from Γ are imaginary, and are left out."]}}, "dielectric_response": {"method": "Perturbation theory in r²SCAN+rVV10 by our DFT code, on a shifted 2×2×2 mesh, with the ions' part from the harmonic modes at Γ. One soft mode can dominate that part in a cell.", "known_error": "These weren't themselves checked against measurements. In 356 oxide cells both constants were a median 2% above those of a method in VASP, whose static constant erred by about 25% against measured oxides. That one was 1.6 to 1.8 times too high for five of nine films with much La or Zr, and only 0.4 to 0.6 of the four highest measured constants, those of Nb₂O₅, SrTa₂O₆, LaLuO₃ and a bismuth borate.", "electronic_dielectric_constant": 3.87, "static_dielectric_constant": 15.0, "mean_born_charges_e": {"Bi": 3.78, "O": -2.19, "Pb": 2.87, "Si": 3.4}}, "run_times": ["r²SCAN+rVV10 relaxation, perturbation theory with a field and Allen–Feldman sums in our DFT code (102 atoms): 856 s on 16 vCPUs (AMD EPYC)."]}